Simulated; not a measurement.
{"formula": "La6CoNi2", "space_group": "P2_1/c", "property": "relaxed structure and formation energy", "method": {"name": "r²SCAN", "program": "dft", "known_error": "On alloys and other crystals with few anions or none in our tests, it missed measured formation enthalpies by 0.05 eV per atom and volumes by 1.5% on average. Its competing phases and elements may have used any of our builds. Put on one zero, their energies agreed within 0.13 meV per atom in nine of ten, but about one magnetic run in fifty ended in another state."}, "notes": ["A learned potential took the relaxation's first steps, and DFT finished it. No distortion of lower symmetry was looked for, except any that an order of spins or orbitals brings, so the crystal may be unstable against one.", "The hull is built from a list of measured and predicted phases of these elements, in the same method. Most of those were relaxed by a learned potential and then loosely by DFT, which in a few left the potential's cell as it was.", "In our tests the cohesive energies of 22 transition metals missed by 0.4 eV per atom on average, and a compound carries its elements' errors in proportion.", "The states at the Fermi level are averaged over about 0.1 eV.", "A label such as La1 counts that element's sites, in the structure's order.", "The formation energy is relative to double hcp La, ferromagnetic fcc Co (lower in r²SCAN than its usual form) and ferromagnetic fcc Ni.", "Our list of phases has no other structure of this formula, so none was compared.", "r²SCAN puts the magnetic metals Cr, Fe and Co too low in energy beside many of their compounds, so one that has been made can seem unstable, most of all where that element is among its competing phases. In our tests, the formation energies of CoSb, Co₂P, Zr₂Co, HfCo₂, FeGe, FeSi and Cr₃Si lay about 0.1 to 0.2 eV per atom above measured ones, but those of Pt's alloys with Cr or Fe (CrPt₃, FePt, FePt₃ and Fe₃Pt) lay about as far below."], "structure": {"cell": {"a": 6.766, "b": 7.267, "c": 12.271, "beta": 120.55}, "sites": [["La", "4e", 0.0929, 0.0581, 0.2505], ["La", "4e", 0.2639, 0.6837, 0.0856], ["La", "4e", 0.3806, 0.1759, 0.0683], ["Co", "2a", 0, 0, 0], ["Ni", "4e", 0.3234, 0.107, 0.7753]], "relaxed_in": "r²SCAN", "before_relaxation": {"source": "a calculated one from the Alexandria database", "space_group": "P2_1/c", "cell": {"a": 6.749, "b": 7.338, "c": 12.144, "beta": 120.36}, "sites": [["La", "4e", 0.0944, 0.0539, 0.2514], ["La", "4e", 0.2529, 0.681, 0.081], ["La", "4e", 0.3883, 0.1787, 0.0691], ["Co", "2a", 0, 0, 0], ["Ni", "4e", 0.3265, 0.111, 0.7741]]}}, "values": {"formation_energy_eV_per_atom": -0.108, "energy_above_hull_meV_per_atom": 57, "cohesive_energy_eV_per_atom": 4.29, "band_gap_eV": 0.0, "states_at_fermi_level_per_eV_per_atom": 0.98, "unenhanced_sommerfeld_coefficient_mJ_per_K2_per_mol_of_atoms": 2.32, "density_g_per_cm3": 6.45, "volume_Å3_per_atom": 28.87, "magnetic_order": "none", "dimensions_of_bonding": 3, "is_polar": false, "nearest_neighbours_Å": {"La–Co": 2.6, "La–Ni": 2.82}, "neighbours": {"La1": "2 Ni at 2.82 and 2.93 Å, 1 Co at 2.84 Å and 12 La at 3.73 to 4.24 Å", "La2": "1 Co at 2.77 Å, 2 Ni at 2.86 and 3.01 Å and 11 La at 3.67 to 4.08 Å", "La3": "1 Co at 2.60 Å, 3 Ni (1 at 2.83, 1 at 3.18 and 1 at 3.45 Å) and 9 La at 3.67 to 3.96 Å", "Co": "6 La (2 at 2.60, 2 at 2.77 and 2 at 2.84 Å) [octahedron, angles 87 to 93°]", "Ni": "7 La at 2.82 to 3.45 Å"}, "lowest_mixture_of_other_formulas": [{"formula": "La7Ni3", "space_group": "P6_3mc", "share_of_atoms": 0.741, "formation_energy_eV_per_atom": -0.2, "structure_is_from": "the Materials Project"}, {"formula": "LaCo", "space_group": "P6_3/mmc", "share_of_atoms": 0.198, "formation_energy_eV_per_atom": -0.07, "structure_is_from": "our own calculations"}, {"formula": "La4Co", "space_group": "I4_1/amd", "share_of_atoms": 0.062, "formation_energy_eV_per_atom": -0.05, "structure_is_from": "Alexandria"}], "energy_above_that_mixture_meV_per_atom": 57}, "notes_on_the_results": {"notes": ["The relaxed crystal is itself among the listed phases, one from Alexandria.", "No lower state came from starting with parallel or opposed spins."]}, "run_times": {"relaxation_and_ground_state": ["The learned potential PET-OMat, first guess at the structure, which DFT may not use (18 atoms): 10 s on 4 vCPUs (AMD EPYC).", "r²SCAN single point (18 atoms, 24 k-points, spin-polarised): 1.7 min on 4 vCPUs (AMD EPYC).", "r²SCAN single point, 13 runs (18 atoms): from 15 s (90 k-points, light settings) to 6.1 min (90 k-points, spin-polarised, light settings) on 16 vCPUs, summing to 20 min.", "r²SCAN relaxation (18 atoms, 90 k-points, 9 steps): 54 s on 16 vCPUs (AMD EPYC).", "r²SCAN single point with band energies (18 atoms, 90 k-points, bands at 159 k-points): 42 s on 16 vCPUs (AMD EPYC).", "Together these used 5.8 vCPU-hours."]}}